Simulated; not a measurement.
{"formula": "Ra3ThS7", "space_group": "Imm2", "property": "relaxed structure and formation energy", "method": {"name": "r²SCAN+rVV10", "program": "our DFT code", "known_error": "On compounds with a large volume per atom in our tests, it missed measured formation enthalpies by 0.06 eV per atom and volumes by 1.7% on average."}, "notes": ["A learned potential took the relaxation's first steps, and DFT finished it. No distortion of lower symmetry was looked for, except any that an order of spins or orbitals brings, so the crystal may be unstable against one.", "The values with spin–orbit coupling rest on a further run, with no atom moved. All the others leave it out. In our tests on ThN and ThTe, the coupling raised the formation energy by 0.01 eV per atom in our DFT code, but by 0.06 and 0.03 in VASP.", "The hull is built from a list of measured and predicted phases of these elements, in the same method. Most of those were relaxed by a learned potential and then loosely by DFT, which in a few left the potential's cell as it was.", "In our tests the cohesive energies of Th to Cm missed by up to 1 eV per atom.", "A label such as Ra1 counts that element's sites, in the structure's order.", "The formation energy is relative to bcc Ra, fcc Th and orthorhombic S₈.", "Our list of phases has no other structure of this formula, so none was compared.", "Nearly all the compounds of Ra from which the hull is built are copies of like elements' compounds, so a missing competing phase is likelier than usual.", "The gap in r²SCAN+rVV10 is typically 20 to 30% too narrow, by our tests."], "values": {"formation_energy_eV_per_atom": -1.963, "energy_above_hull_meV_per_atom": 10, "cohesive_energy_eV_per_atom": 4.95, "band_gap_eV": 2.09, "gap_is_direct": false, "least_direct_gap_eV": 2.26, "density_g_per_cm3": 5.75, "volume_Å3_per_atom": 29.76, "magnetic_order": "none", "formation_energy_with_spin_orbit_eV_per_atom": -1.961, "band_gap_with_spin_orbit_eV": 2.07, "least_direct_gap_with_spin_orbit_eV": 2.23, "dimensions_of_bonding": 3, "is_polar": true, "nearest_neighbours_Å": {"S–S": 2.1, "Th–S": 2.83, "Ra–S": 3.22}, "neighbours": {"Ra1": "9 S at 3.24 to 3.38 Å", "Ra2": "9 S at 3.22 to 3.91 Å", "Th": "8 S (2 at 2.83, 4 at 2.89 and 2 at 2.94 Å)", "S1": "2 Th at 2.89 Å (158° apart) and 3 Ra (2 at 3.23 and 1 at 3.35 Å)", "S2": "1 S at 2.10 Å, 1 Th at 2.89 Å and 3 Ra (2 at 3.28 and 1 at 3.30 Å)", "S3": "1 Th at 2.83 Å and 4 Ra (3 at 3.22 and 1 at 3.38 Å)", "S4": "1 S at 2.10 Å, 1 Th at 2.94 Å and 5 Ra (2 at 3.24, 1 at 3.60 and 2 at 3.91 Å)"}, "lowest_mixture_of_other_formulas": [{"formula": "Ra2ThS6", "space_group": "P4_2/nmc", "share_of_atoms": 0.818, "formation_energy_eV_per_atom": -1.903, "structure_is_by_analogy": true}, {"formula": "RaS", "space_group": "Fm-3m", "share_of_atoms": 0.182, "formation_energy_eV_per_atom": -2.289, "structure_is_by_analogy": true}], "energy_above_that_mixture_meV_per_atom": 10}, "structure": {"cell": {"a": 5.674, "b": 12.329, "c": 9.359}, "sites": [["Ra", "2a", 0, 0, 0], ["Ra", "4d", 0, 0.2583, 0.2984], ["Th", "2b", 0, 0.5, 0.9158], ["S", "2a", 0, 0, 0.3581], ["S", "4c", 0.315, 0, 0.703], ["S", "4d", 0, 0.2723, 0.955], ["S", "4d", 0, 0.4146, 0.6227]], "relaxed_in": "r²SCAN+rVV10", "before_relaxation": {"source": "a guess, made by putting other elements into another crystal's structure, with its cell estimated from like compounds, by learned potentials and a fit to DFT's volumes", "space_group": "Imm2", "cell": {"a": 5.686, "b": 12.448, "c": 9.435}, "sites": [["Ra", "2a", 0, 0, 0], ["Ra", "4d", 0, 0.2558, 0.2962], ["Th", "2b", 0, 0.5, 0.9195], ["S", "2a", 0, 0, 0.3599], ["S", "4c", 0.3165, 0, 0.7017], ["S", "4d", 0, 0.275, 0.9552], ["S", "4d", 0, 0.4158, 0.6281]]}}, "notes_on_the_results": {"notes": ["Through its 9 S, Ra1 shares faces with 6 Ra and 2 Th, edges with 2 Ra, and corners with 4 Ra and 4 Th. Through its 9 S, Ra2 shares faces with 3 Ra and 3 Th, edges with 7 Ra, and corners with 3 Ra and 1 Th. Through its 8 S, Th shares faces with 8 Ra, and corners with 6 Ra and 2 Th.", "The relaxed crystal is itself among the listed phases, one built by analogy with a form of Ba₃ThSe₇.", "Radium and thorium have no stable isotopes, so this crystal is radioactive.", "No moments survive from a start with parallel spins.", "The band gap is indirect, from the zone-boundary point k = (0, 1, 0) to the zone-boundary point k = (0.5, 0.5, 0). The least direct gap lies at a point near k = (0.5, 0, 0). Here k is in the reciprocal axes of the conventional cell."]}, "run_times": {"relaxation_and_ground_state": ["The learned potential PET-MAD, first guess at the structure, which DFT may not use (11 atoms): 10 s on 4 vCPUs (Intel Xeon).", "Our DFT code, r²SCAN+rVV10 single point, 3 runs (11 atoms): from 32 s (24 k-points) to 2.4 min (32 k-points, spin-polarised) on 4 vCPUs (Intel Xeon), summing to 4.6 min.", "Our DFT code, r²SCAN+rVV10 relaxation (11 atoms, 32 k-points, 8 steps): 7.3 min on 4 vCPUs (Intel Xeon).", "Our DFT code, r²SCAN+rVV10 single point with band energies (11 atoms, 32 k-points, bands at 57 k-points): 23 s on 16 vCPUs (Intel Xeon).", "Our DFT code, r²SCAN+rVV10 single point with band energies (11 atoms, 32 k-points, bands at 25 k-points): 48 s on 4 vCPUs (Intel Xeon).", "Our DFT code, r²SCAN+rVV10+SOC single point with band energies (11 atoms, 24 k-points, bands at 9 k-points): 61 s on 16 vCPUs (Intel Xeon).", "Together these used 74 vCPU-minutes."]}}